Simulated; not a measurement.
{"formula": "Ba3GeSe4", "space_group": "Pmn2_1", "property": "electronic permittivity and Born charges", "method": {"name": "HSE06 perturbation theory, with the ions held, on the structure from r²SCAN+rVV10", "program": "dft", "known_error": "In our tests of HSE06 on 19 crystals without moments, the electronic permittivity was typically 2% from the measured one, and at worst 35% too low."}, "notes": ["The indices and the reflectance, at normal incidence, hold well below the gap and above the vibrations, and the polarisability is by Clausius and Mossotti's relation. A single permittivity is a mean over directions, and the single index and the reflectance follow from the mean electronic permittivity. The principal indices are listed lowest first, and the birefringence is their spread.", "Tensors have x along a and y in the plane of a and b, and a Born tensor is that of the atom at its site's listed position, with a row for each direction of the field. An element's sites are numbered in the structure's order.", "The remaining notes are on the crystal's structure and ground state.", "The gap in r²SCAN+rVV10 is typically 20 to 30% too narrow, by our tests."], "caution": "Some of these results are doubtful; see the notes after them.", "values": {"electronic_permittivity": 5.36, "refractive_index": 2.32, "principal_refractive_indices": [2.257, 2.267, 2.418], "birefringence": 0.161, "reflectance_below_the_gap": 0.157, "electronic_polarisability_Å3_per_formula_unit": 38.7, "electronic_permittivity_tensor": [[5.85, 0, 0], [0, 5.09, 0], [0, 0, 5.14]], "born_charges_e": [{"site": "Ba1", "mean": 2.66, "tensor": [[2.87, 0, 0], [0, 2.54, -0.04], [0, -0.07, 2.55]]}, {"site": "Ba2", "mean": 2.5, "tensor": [[2.28, 0.06, 0.1], [0.26, 2.61, 0.01], [0.41, 0.01, 2.61]]}, {"site": "Ge", "mean": 2.25, "tensor": [[3.15, 0, 0], [0, 1.74, 0.65], [0, 0.66, 1.85]]}, {"site": "Se1", "mean": -2.23, "tensor": [[-2.03, 0, 0], [0, -2.69, -0.23], [0, -0.39, -1.97]]}, {"site": "Se2", "mean": -2.26, "tensor": [[-2.04, 0, 0], [0, -1.95, -0.34], [0, -0.21, -2.8]]}, {"site": "Se3", "mean": -2.71, "tensor": [[-3.26, 0.06, -0.1], [0.16, -2.43, 0], [-0.31, -0.01, -2.43]]}]}, "structure": {"cell": {"a": 12.84, "b": 6.528, "c": 6.527}, "sites": [["Ba", "2a", 0, 0.2437, 0], ["Ba", "4b", 0.25, 0.2484, 0.4942], ["Ge", "2a", 0, 0.7837, 0.4587], ["Se", "2a", 0, 0.1672, 0.4966], ["Se", "2a", 0, 0.7482, 0.0749], ["Se", "4b", 0.244, 0.7489, 0.4927]], "relaxed_in": "r²SCAN+rVV10", "starting_structure": "a calculated one from the Alexandria database"}, "ground_state": {"method": "r²SCAN+rVV10", "program": "dft", "energy_above_hull_meV_per_atom": 90, "magnetic_order": "none"}, "notes_on_the_results": {"notes": ["Those differ slightly, which adds to the error of any difference between the runs, and can by itself fail a check.", "The field's k-mesh was a little too coarse. So HSE06's response is corrected by two thirds of the change that r²SCAN shows from that mesh to a converged one, since HSE06's electronic permittivity changed by about that share in our tests. Uncorrected, the mean electronic permittivity is 5.26.", "The structure's stability wasn't tested in HSE06. In r²SCAN+rVV10 a vibration at Γ is imaginary, at 50i cm⁻¹."]}, "run_times": {"this_property": ["HSE06 single point (16 atoms, 8 k-points): 39 s on 16 vCPUs (Intel Xeon).", "HSE06 DFPT permittivity and Born charges with their ground state (16 atoms, 8 k-points): 8.6 min on 32 vCPUs (Intel Xeon).", "r²SCAN DFPT permittivity and Born charges with their ground state (16 atoms, 8 k-points): 84 s on 16 vCPUs (Intel Xeon).", "r²SCAN DFPT permittivity and Born charges with their ground state (16 atoms, 36 k-points, further k-points of its own for the field's response): 1.7 min on 16 vCPUs (Intel Xeon).", "Together these used 5.6 vCPU-hours."]}}